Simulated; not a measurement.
{"formula": "Sc2InSe4", "space_group": "Cmcm", "property": "surface energy and work function", "of": {"face": "(0 0 1)", "terminations": ["Se, with Sc at 0.67 Å beneath it as cut", "InSe, with Se at 1.84 Å beneath it as cut"]}, "method": {"name": "r²SCAN on a slab", "program": "dft", "known_error": "In our r²SCAN tests, work functions were 0.2 eV too low on average and up to 0.7 (37 faces of 16 crystals), and five elements' mean surface energies within 21% of measurement; compounds' are untested."}, "notes": ["The surface stress is rough: in our test on one face of a metal, it went from 0.8 to 1.9 N/m with the mesh and the thickness.", "The cut breaks 8.1 In–Se (3.09 Å) and 4.1 Sc–Se (2.73 Å) bonds per nm², for the two new faces together.", "The slab's two sides differ, so its energy and stress are their means, and any pair of numbers is in the order of the terminations.", "The slab is bare and stoichiometric. A learned potential (PET-OMat) chose its cut and starting positions, from which r²SCAN relaxed it, with its middle held. A reconstruction may have been missed, and no other thickness was tried."], "caution": "Some of these results are doubtful; see the notes after them.", "values": {"mean_surface_energy_J_per_m2": 0.32, "work_function_eV": [4.76, 4.63], "mean_tensile_surface_stress_averaged_over_directions_N_per_m": -0.5, "outer_atoms_move_out_from_slab_middle_A": [{"Se": 0.09}, {"In": -0.66, "Se": 0.02}]}, "structure": {"cell": {"a": 3.829, "b": 12.826, "c": 13.564}, "sites": [["Sc", "8f", 0, 0.3645, 0.0648], ["In", "4c", 0, 0.1046, 0.25], ["Se", "4a", 0, 0, 0], ["Se", "4c", 0, 0.4477, 0.25], ["Se", "8f", 0, 0.272, 0.6141]], "relaxed_in": "r²SCAN", "starting_structure": "a calculated one from the Alexandria database", "slab": {"atoms": 14, "thickness_A": 13.6, "surface_cell": {"a": 3.83, "b": 6.69, "gamma": 73.4}}}, "ground_state": {"method": "r²SCAN", "program": "dft", "energy_above_hull_meV_per_atom": 111, "magnetic_order": "none"}, "notes_on_the_results": {"notes": ["The atoms of so soft a crystal can stay where the learned potential left them, with forces under the limit, so the outer atoms' moves are unsure.", "Another cut of this face gives 0.3 J/m²."]}, "run_times": {"this_property": ["The learned potential PET-OMat, first guess at the structure, which DFT may not use (14 atoms): 10 s on 4 vCPUs (AMD EPYC).", "The learned potential PET-OMat, screening and relaxations of candidate slabs, 3 runs (at most 112 atoms): from 91 s (1 face) to 7.2 min (13 faces) on 16 vCPUs (Intel Xeon), summing to 12 min.", "r²SCAN relaxation in a fixed cell, 4 runs (cell with vacuum): from 17 s (14 atoms, 60 k-points, 6 steps) to 7.1 min (84 atoms, 10 k-points, 8 steps) on 16 vCPUs, summing to 12 min.", "r²SCAN single point, 8 runs: from 18 s (28 atoms, 375 k-points) to 2.6 min (84 atoms, 24 k-points, cell with vacuum) on 16 vCPUs, summing to 9.6 min.", "Together these used 8.9 vCPU-hours.", "These runs were for 4 cuts of its faces together."]}}